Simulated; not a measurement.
{"formula": "Sr2MgAu4Ga3", "space_group": "P-4m2", "property": "Bader charges", "method": {"name": "r²SCAN, with Bader's analysis of the density", "program": "our DFT code", "known_error": "In our tests on over 100 crystals, our DFT code's and VASP's mean charges of an element differed by 0.01 e in the median, and by about 0.3 e at most, in perchlorates, where our DFT code's match a calculation with all the electrons."}, "notes": ["Sites are numbered by element in the order of the structure's list, and are given only where an element's atoms differ by 0.05 e or more.", "A Bader charge is not an oxidation state: in a salt it's usually smaller, and in an alloy it also counts how the atoms share the space.", "Our own script averages the atoms' charges, and gives any maximum of the density on a bond between two like atoms of a non-metal or metalloid to those atoms.", "Electrons between the atoms, as in an electride, count as an atom's unless the density has a maximum there.", "The values leave out spin–orbit coupling."], "structure": {"cell": {"a": 4.513, "c": 10.739}, "sites": [["Sr", "2g", 0, 0.5, 0.2592], ["Mg", "1a", 0, 0, 0], ["Au", "1c", 0.5, 0.5, 0.5], ["Au", "1d", 0, 0, 0.5], ["Au", "2g", 0, 0.5, 0.8634], ["Ga", "1b", 0.5, 0.5, 0], ["Ga", "2g", 0, 0.5, 0.6239]], "relaxed_in": "r²SCAN", "starting_structure": "a calculated one from the Alexandria database"}, "values": {"mean_charges_e": {"Sr": 1.44, "Mg": 1.51, "Au": -1.29, "Ga": 0.26}, "charges_of_unlike_sites_e": {"Au1": -0.89, "Au2": -0.89, "Au3": -1.69, "Ga1": 0.09, "Ga2": 0.34}, "mean_basin_volumes_Å3": {"Sr": 19.2, "Mg": 7.1, "Au": 29.9, "Ga": 17.8}}, "ground_state": {"method": "r²SCAN", "program": "our DFT code", "energy_above_hull_meV_per_atom": 14, "magnetic_order": "none"}, "run_times": {"this_property": ["Our DFT code, r²SCAN single point with Bader charges (10 atoms, 384 k-points): 38 s on 4 vCPUs (AMD EPYC)."]}}